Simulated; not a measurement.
{"step": "SiH3CH3* → SiH2CH3* + H*", "covered_by": "PF3*, 2 in the cell, or 1.7 a nm²", "face": "NiSi₂(111)", "about": "Part of a network of reactions for the thermal atomic layer deposition of NiSi2 on itself. The slab was cut from the crystal at rev-vdW-DF2's lattice (a = 5.437 Å), and is 10.9 Å thick, with its lowest 50% of atoms held and Si outermost. In rev-vdW-DF2 it had the lowest surface energy of 18 endings of 9 low-index faces that aren't polar, each in its smallest cell, at chemical potentials midway between those of the film's equilibria with its two neighbouring solids. In rev-vdW-DF2's tests of this slab with Cl, CO and an adatom, a finer k-mesh than the energies' moved an energy of adsorption by up to 0.02 eV (2.5%), a wider cell (where the site was the same) by 0.009 eV (1.1%), and more held layers by 0.01 eV (1.2%), where the percentages are of those energies' mean size.", "method": "Plane-wave PAW DFT in our DFT code. rev-vdW-DF2 made the structures and vibrations, from starts that learned potentials proposed, and r²SCAN+rVV10, optB88-vdW and RPBE are single points on those structures. optB88-vdW is close kin to rev-vdW-DF2, so their agreement shows little. RPBE has no dispersion, so it binds large fragments too weakly, to the slab and to each other. A star marks what is adsorbed. Energies are electronic, with no zero-point energy unless they say so. PET-MAD ran with D3 dispersion. The slab is Ni36Si72, with its lowest 54 atoms held, in a cell of 1.15 nm² by 27.5 Å, with a dipole correction. Its k-mesh is 2×2 shifted for structures and 3×3 shifted for energies, which are extrapolated from a Gaussian smearing of 0.2 eV. Each energy had a search for lower electronic states. rev-vdW-DF2's also tested for a magnet, and the other methods have spin only where it found one. In a bond or a structure the slab's atoms are marked (s) and the layer's (l), and z is from the slab's highest atom under the layer alone. Atoms count as bonded within 1.22 times the sum of their covalent radii plus 0.1 Å, and hollows of different stacking aren't told apart. Wavenumbers are with the slab held still, so by the reduced mass the stretch of a bond to one of its atoms is too low, by up to about half where that atom is much the lighter. The layer is held still too, so the stretch of a heavy atom's bond to one of its light atoms can be several times too low. The layer's copies are spectators, and whatever the equation names is added to them. Every structure has that same count, which stay whole on the slab but are arranged anew, and its energy is taken against the layer alone, as its own search arranged it, which needn't be the lowest way. What is added can squeeze the spectators into the rest of a small cell, which can cost more than on a wide face at this coverage. Only a metal atom that is added, bare or in a complex, may bond to spectators, and not if one of its ligands is their like. Any other bond to one counts as another species, and so as another step. Whether such a layer would form, or last at a process's temperature, isn't tested here. Each reactant and product is at its lowest found, in a cell of its own with the whole layer. But SiH3CH3* was sought by landing the free molecule, so a lower form may lie behind a barrier. A path may pass through such a form, and the values still count from the given one.", "the_layer_alone_in_rev-vdW-DF2": {"copies_by_their_bonds": {"P to 1 Si": 2}}, "search": "The learned potential PET-MAD began 18 scans and 40 guesses with the bonds half made, tried tops in 112 further arrangements of the spectators, and refined the lowest. DFT tried 2 of its lowest paths, and a lower one may exist. Moves between sites, of the spectators too, are taken to be faster than the step.", "known_errors": ["Against 15 barriers of small molecules on Ru, Rh, Ir and NiAl, derived from measurements (three are those of functionals that match molecular beams, one of them RPBE), the mean absolute error was 0.41 eV (46% of the mean size) in rev-vdW-DF2, 0.50 (55%) in r²SCAN+rVV10, 0.35 (39%) in optB88-vdW and 0.16 (18%) in RPBE. On average rev-vdW-DF2 put the 7 from the gas 0.56 eV (77%) too low, the 5 splittings on the surface 0.29 eV (31%) too low and the 3 recombinations 0.28 eV (22%) too high. In rev-vdW-DF2, 29 differences between them of over 0.2 eV (0.87 on average) were 58% off, and 86% had the right sign. So rev-vdW-DF2 missed our pass mark (0.2 eV and 25%, with differences under 50% off and 85% right in sign). RPBE met it. Trends between faces are barely tested. No measured case had a halogen, a precursor or a large ligand, or was on Mo or a silicide.", "That check is of clean faces. Among spectators only two values were checked, water's binding among O on Ru and CO's barrier to burning among O on Rh (with 0.44 of a layer, against the measured 0.5), and the mean absolute error was 0.18 eV (20% of the mean size) in rev-vdW-DF2, 0.33 (37%) in r²SCAN+rVV10, 0.18 (21%) in optB88-vdW and 0.27 (30%) in RPBE. These are too few for a pass.", "A lower arrangement may exist. A fragment that is no step's reactant has seldom had such a start.", "Of 161 random states and tops on covered faces, a search twice as long from another seed found one lower by over 0.1 eV for 29 (18%), by 1.12 eV at most, and only a higher one for 25. It found one for 1 of the 2 that had none.", "In 14 random cases with no spin in the narrower cells, VASP's r²SCAN+rVV10 gave the saddles' heights over their two ends within 0.008 eV of this program's on average (1.0% of their mean size), and 0.04 eV at worst."], "outcome": "The top is a saddle that was converged on DFT's forces, with a negative curvature along its mode. DFT relaxations from its two sides gave the structures before and after it. Those could stop at 0.05 eV/Å, so either may be a shelf and no true minimum.", "top_above_the_reactants_eV": {"covered": {"r²SCAN+rVV10": 0.75, "optB88-vdW": 0.9, "RPBE": 1.1}, "clean": {"rev-vdW-DF2": 0.73, "r²SCAN+rVV10": 0.67, "RPBE": 0.88}}, "top_above_the_free_molecule_eV": {"covered": {"r²SCAN+rVV10": 0.44, "RPBE": 1.24, "signs": "agree"}, "clean": {"rev-vdW-DF2": 0.46, "r²SCAN+rVV10": 0.4, "optB88-vdW": 0.47, "RPBE": 1.02}}, "top_above_the_products_eV": {"covered": {"r²SCAN+rVV10": 1.76, "optB88-vdW": 1.69, "RPBE": 1.8}, "clean": {"rev-vdW-DF2": 1.48, "r²SCAN+rVV10": 1.65, "optB88-vdW": 1.54, "RPBE": 1.49}}, "reaction_energy_eV": {"covered": {"r²SCAN+rVV10": -1.0, "optB88-vdW": -0.79, "RPBE": -0.7, "signs": "agree"}, "clean": {"rev-vdW-DF2": -0.75, "r²SCAN+rVV10": -0.98, "optB88-vdW": -0.73, "RPBE": -0.61}}, "rise_of_the_top_from_the_clean_face_eV": {"r²SCAN+rVV10": 0.04, "optB88-vdW": 0.01, "RPBE": 0.22, "signs": "too near zero to tell"}, "rates": {"about": "By transition-state theory, at kT/h over the highest in free energy of the top and the two sides, with no tunnelling, diffusion or count of equivalent paths. Where two fragments meet, a constant is per site, and is to be multiplied by both coverages. The adsorbate's atoms vibrate harmonically on a rigid slab, with imaginary modes and those under 50 cm⁻¹ raised to that, which understates the entropy of what is loosely bound. They leave out the layer's own vibrations and the entropy of its arrangements.", "°C": [200, 300, 400], "forward": {"rev-vdW-DF2_zero_point_change_to_the_top_eV": -0.08, "rev-vdW-DF2_prefactor_over_the_top_at_300_°C_per_s": "1.9e+11", "log10_rate_constant_per_s": {"rev-vdW-DF2": [3.4, 4.8, 5.8], "r²SCAN+rVV10": [4.0, 5.3, 6.2], "optB88-vdW": [2.4, 4.0, 5.1], "RPBE": [0.4, 2.3, 3.6], "range": [3.6, 3.0, 2.6], "range_without_RPBE": [1.6, 1.3, 1.1]}}, "backward": {"rev-vdW-DF2_zero_point_change_to_the_top_eV": -0.06, "rev-vdW-DF2_prefactor_over_the_top_at_300_°C_per_s": "4.3e+12", "log10_rate_constant_per_s": {"rev-vdW-DF2": [-4.0, -1.1, 1.0], "r²SCAN+rVV10": [-5.5, -2.3, -0.1], "optB88-vdW": [-4.8, -1.7, 0.4], "RPBE": [-5.9, -2.7, -0.4], "range": [1.9, 1.6, 1.4], "range_without_RPBE": [1.5, 1.2, 1.1]}}, "from_the_gas": {"about": "Of an ideal gas that is trapped at every collision, and then either leaves or takes this step, on 15 sites a nm². It assumes a free way to where the path begins, which may be a ready hole in the layer, so the real chance may be orders of magnitude lower.", "collisions_per_site_and_s_at_10_Pa": [12000.0, 11000.0, 10000.0], "log10_chance_per_collision_if_the_way_in_is_free": {"rev-vdW-DF2": [-8.1, -7.1, -6.4], "r²SCAN+rVV10": [-7.7, -6.8, -6.1], "optB88-vdW": [-8.1, -7.1, -6.4], "RPBE": [-16.1, -13.8, -12.1], "range": [8.4, 7.0, 6.0], "range_without_RPBE": [0.4, 0.3, 0.3]}}}, "in_rev-vdW-DF2": {"apart": {"SiH3CH3*": "it lies clear of the slab", "SiH2CH3*": "Si to 1 Si", "H*": "H to 1 Si"}, "along_the_path": {"before": {"eV_against_the_top_on_the_structures_mesh": -0.82, "parting_Si5–H8_Å": 1.5, "bonded": "it lies clear of the slab"}, "top": {"eV_against_the_top_on_the_structures_mesh": 0.0, "parting_Si5–H8_Å": 1.91, "bonded": "Si to 1 Si; H to 1 Si"}, "after": {"eV_against_the_top_on_the_structures_mesh": -0.73, "parting_Si5–H8_Å": 2.92, "bonded": "Si to 1 Si; H to 1 Ni and 1 Si"}}, "at_the_top": {"bonds_to_the_slab_Å": {"Si5–Si(s)": [2.48]}, "own_bonds_Å": {"C1–H2": 1.1, "C1–H3": 1.1, "C1–H4": 1.1, "C1–Si5": 1.87, "Si5–H6": 1.49, "Si5–H7": 1.51, "Si5–H8": 1.91}, "bader_charge_e": -0.3, "bader_charges_e": {"C1": -0.73, "H2": 0.03, "H3": 0.03, "H4": 0.02, "Si5": 2.27, "H6": -0.65, "H7": -0.63, "H8": -0.63}, "work_function_eV": {"the_layer_alone": 4.33, "with_it": 4.11}, "wavenumbers_cm-1": "453i 63 77 108 130 181 235 429 551 614 660 688 810 834 864 1231 1395 1403 1515 2007 2157 2939 3006 3044", "to_the_nearest_spectators_Å": ["H2–F(l) 2.55", "H6–P(l) 3.12"], "structure_Å": "C1 0.00 0.00 3.29; H2 -0.75 0.51 3.91; H3 -0.50 -0.77 2.68; H4 0.72 -0.51 3.95; Si5 0.95 1.21 2.21; H6 1.19 2.50 2.93; H7 2.28 0.63 1.82; H8 -0.64 1.95 1.46; Si(s) 0.00 1.75 -0.01; F(l) -3.11 1.05 3.13; P(l) 1.79 5.47 2.18"}}, "notes": ["In RPBE the reactant lies above the free molecule at this structure, so barriers and rates from that state mean little there."], "doubts": ["Some of these results are doubtful; see the notes after them."], "notes_on_the_results": {"doubts": ["In rev-vdW-DF2 2 of 4 starts of SiH2CH3* didn't stay as they were. The lowest of those bonded to a spectator, or changed or pushed off one, 0.32 eV below the given state, which may be short-lived.", "In rev-vdW-DF2 2 of 5 starts of H* didn't stay as they were. The lowest of those bonded to a spectator, or changed or pushed off one, 0.22 eV below the given state, which may be short-lived."]}, "run_times": ["a search for a fragment's layers with the learned potential PET-MAD (144 atoms): 3,262 s on 16 vCPUs (AMD EPYC).", "anneals by molecular dynamics, and relaxations with a learned potential, and not DFT (116 atoms): 118 s on one shared H100.", "relaxations with a learned potential, and not DFT (116 atoms): 2 s on one shared H100.", "rev-vdW-DF2 relaxation of a slab in our DFT code, 4 runs (116 atoms): 98 to 170 s each on 16 vCPUs (AMD EPYC).", "rev-vdW-DF2 single point on a slab in our DFT code, with a search for lower electronic states, 3 runs (116 to 124 atoms): 38 to 748 s each on 16 vCPUs (AMD EPYC, Intel Xeon).", "a search for a fragment's poses with the learned potential PET-MAD (116 atoms): 370 s on 16 vCPUs (AMD EPYC).", "a search for a step's saddles with the learned potential PET-MAD, 2 runs (116 to 124 atoms): 1,552 to 4,699 s each on 16 vCPUs (AMD EPYC, Intel Xeon).", "a search for a fragment's poses among spectators with the learned potential PET-MAD (124 atoms): 462 s on 16 vCPUs (AMD EPYC).", "rev-vdW-DF2 search for a saddle and its ends in our DFT code, with the learned potential PET-MAD choosing the steps (124 atoms): 4,244 s on 16 vCPUs (AMD EPYC).", "r²SCAN+rVV10 single point on a slab in our DFT code, with a search for lower electronic states, 2 runs (116 to 124 atoms): 237 to 246 s each on 16 vCPUs (AMD EPYC, Intel Xeon).", "optB88-vdW single point on a slab in our DFT code, with a search for lower electronic states, 2 runs (116 to 124 atoms): 80 to 103 s each on 16 vCPUs (AMD EPYC, Intel Xeon).", "RPBE single point on a slab in our DFT code, with a search for lower electronic states, 2 runs (116 to 124 atoms): 62 to 113 s each on 16 vCPUs (AMD EPYC, Intel Xeon).", "rev-vdW-DF2 force constants of an adsorbate by finite differences in our DFT code, 2 runs (124 atoms): 1,309 to 2,612 s each on 16 vCPUs (Intel Xeon)."]}